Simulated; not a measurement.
{"formula": "Ca6N3Br2Cl", "space_group": "P-3m1", "property": "spin–orbit splittings at the band edges", "method": {"name": "r²SCAN with spin–orbit coupling", "program": "dft", "known_error": "In our tests on 11 semiconductors with no atom heavier than tellurium, r²SCAN's split-off energies were typically 5% under the measured ones (in Carrier and Wei, arXiv:cond-mat/0403409), while its gaps are usually too narrow, and its spin splittings have had only one test against measurement (Sakano et al., arXiv:1205.3005)."}, "notes": ["The bands, and so the gap, were made self-consistent with spin–orbit coupling, with no atom moved.", "The crystal has an inversion, which with time reversal keeps every level twofold, so no band's spins are split.", "Coordinates of k are in the reciprocal axes of the conventional cell.", "The remaining notes are on the crystal's structure and ground state.", "The gap in r²SCAN is typically 20 to 30% too narrow, by our tests."], "values": {"r²SCAN_gap_without_the_coupling_eV": 2.77, "r²SCAN_gap_with_the_coupling_eV": 2.77, "valence_top_at": "near k = (0.5, 0, 0.01)", "conduction_bottom_at": "near k = (0.5, 0, 0.01)", "valence_spin_splitting_meV": 0, "valence_spin_splitting_coefficient_α_eV_Å": 0, "conduction_spin_splitting_meV": 0, "conduction_spin_splitting_coefficient_α_eV_Å": 0}, "structure": {"cell": {"a": 3.684, "c": 20.294}, "sites": [["Ca", "2c", 0, 0, 0.2789], ["Ca", "2d", "1/3", "2/3", 0.0599], ["Ca", "2d", "1/3", "2/3", 0.6012], ["N", "1a", 0, 0, 0], ["N", "2d", "1/3", "2/3", 0.3389], ["Br", "2d", "1/3", "2/3", 0.8306], ["Cl", "1b", 0, 0, 0.5]], "relaxed_in": "r²SCAN", "starting_structure": "a calculated one from the Materials Project"}, "ground_state": {"method": "r²SCAN", "program": "dft", "energy_above_hull_meV_per_atom": 1, "magnetic_order": "none"}, "notes_on_the_results": {"notes": ["Without the coupling, neither edge is a threefold level that lies clear of the other bands, so no split-off energy is given."]}, "run_times": {"this_property": ["r²SCAN+SOC single point with band energies (12 atoms, 36 k-points, with a search for the band edges over many further k-points): 15 s on 16 vCPUs (AMD EPYC)."]}}